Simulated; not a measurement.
{"formula": "Y6SnBi2Te3", "space_group": "C2/m", "property": "relaxed structure and formation energy", "method": {"name": "r²SCAN+rVV10", "program": "our DFT code"}, "notes": ["A learned potential took the relaxation's first steps, and DFT finished it. No distortion of lower symmetry was looked for, except any that an order of spins or orbitals brings, so the crystal may be unstable against one.", "The values with spin–orbit coupling rest on a further run, with no atom moved. All the others leave it out. In our tests on six compounds, our DFT code and VASP differed by 0.01 eV per atom on average in the coupling's effect on the formation energy.", "The hull is built from a list of measured and predicted phases of these elements, in the same method. Most of those were relaxed by a learned potential and then loosely by DFT, which in a few left the potential's cell as it was.", "In our tests the cohesive energies of 22 transition metals missed by 0.4 eV per atom on average, and a compound carries its elements' errors in proportion.", "Without spin–orbit coupling, which lowers free atoms of Tl, Pb, Bi and Po, the cohesive energy is too high.", "The states at the Fermi level are averaged over about 0.1 eV.", "A label such as Y1 counts that element's sites, in the structure's order.", "Our list of phases has no other structure of this formula, so none was compared."], "values": {"formation_energy_eV_per_atom": -1.357, "energy_above_hull_meV_per_atom": 9, "cohesive_energy_eV_per_atom": 4.87, "band_gap_eV": 0.0, "states_at_fermi_level_per_eV_per_atom": 0.31, "unenhanced_sommerfeld_coefficient_mJ_per_K2_per_mol_of_atoms": 0.73, "density_g_per_cm3": 6.7, "volume_Å3_per_atom": 30.0, "magnetic_order": "none", "formation_energy_with_spin_orbit_eV_per_atom": -1.345, "band_gap_with_spin_orbit_eV": 0.0, "states_at_fermi_level_with_spin_orbit_per_eV_per_atom": 0.31, "dimensions_of_bonding": 3, "is_polar": false, "nearest_neighbours_Å": {"Y–Sn": 3.01, "Y–Bi": 3.09, "Y–Te": 3.12}, "neighbours": {"Y1": "1 Sn at 3.01 Å, 2 Bi at 3.10 Å and 3 Te (2 at 3.13 and 1 at 3.17 Å)", "Y2": "3 Bi (2 at 3.09 and 1 at 3.10 Å) and 3 Te at 3.12 Å", "Y3": "2 Sn at 3.03 Å, 1 Bi at 3.11 Å and 3 Te (1 at 3.15 and 2 at 3.18 Å)", "Sn": "6 Y (2 at 3.01 and 4 at 3.03 Å) [octahedron]", "Bi": "6 Y (2 at 3.09, 3 at 3.10 and 1 at 3.11 Å) [octahedron]", "Te1": "6 Y (2 at 3.12 and 4 at 3.18 Å) [TeY₆ octahedron]", "Te2": "6 Y at 3.12 to 3.17 Å [TeY₆ octahedron, angles 86 to 93°]"}, "lowest_mixture_of_other_formulas": [{"formula": "Y3SnTe2", "space_group": "C2/c", "share_of_atoms": 0.5, "formation_energy_eV_per_atom": -1.426, "structure_is_from": "Alexandria"}, {"formula": "Y4Bi3Te", "space_group": "I4/mmm", "share_of_atoms": 0.444, "formation_energy_eV_per_atom": -1.272, "structure_is_from": "Alexandria"}, {"formula": "YTe", "space_group": "P6_3/mmc", "share_of_atoms": 0.056, "formation_energy_eV_per_atom": -1.578, "structure_is_by_analogy": true}], "energy_above_that_mixture_meV_per_atom": 9}, "structure": {"cell": {"a": 19.146, "b": 4.397, "c": 8.782, "beta": 103.07}, "sites": [["Y", "4i", 0.1613, 0, 0.0828], ["Y", "4i", 0.1672, 0, 0.5808], ["Y", "4i", 0.5001, 0, 0.238], ["Sn", "2a", 0, 0, 0], ["Bi", "4i", 0.3332, 0, 0.6661], ["Te", "2c", 0, 0, 0.5], ["Te", "4i", 0.3313, 0, 0.1664]], "relaxed_in": "r²SCAN+rVV10", "before_relaxation": {"source": "a calculated one from the Alexandria database", "space_group": "C2/m", "cell": {"a": 19.268, "b": 4.427, "c": 8.831, "beta": 103.02}, "sites": [["Y", "4i", 0.1611, 0, 0.0817], ["Y", "4i", 0.1666, 0, 0.5815], ["Y", "4i", 0.4997, 0, 0.2381], ["Sn", "2a", 0, 0, 0], ["Bi", "4i", 0.3331, 0, 0.6661], ["Te", "2c", 0, 0, 0.5], ["Te", "4i", 0.3312, 0, 0.1663]]}}, "notes_on_the_results": {"notes": ["Through its 3 Te, each Y shares edges with 3 Y, and corners with 9 Y (Y–Te–Y 86 to 180°). That count leaves out Sn and Bi.", "The formation energy is relative to hcp Y (ferromagnetic in r²SCAN+rVV10, unlike the real metal; the moments lower that metal by about 40 meV per Y atom), grey Sn, rhombohedral Bi and trigonal Te.", "The YTe in the mixture lies 35 meV per atom below a measured form, which is in space group Fm-3m (COD 9008769).", "No lower state came from starting with parallel spins."], "on_the_method": {"known_error": "On compounds with a large volume per atom in our tests, it missed measured formation enthalpies by 0.06 eV per atom and volumes by 1.7% on average. Its competing phases and elements may have used any of our builds. Put on one zero, their energies agreed within 0.13 meV per atom in nine of ten, but about one magnetic run in fifty ended in another state."}}, "run_times": {"relaxation_and_ground_state": ["The learned potential PET-MAD, first guess at the structure, which DFT may not use (12 atoms): 14 s on 4 vCPUs (AMD EPYC).", "Our DFT code, r²SCAN+rVV10 single point (12 atoms, 24 k-points, spin-polarised): 19 s on 4 vCPUs (AMD EPYC).", "Our DFT code, r²SCAN+rVV10 single point, 4 runs (12 atoms): from 9 s (96 k-points, light settings) to 16 s (288 k-points) on 16 vCPUs (AMD EPYC), summing to 47 s.", "Our DFT code, r²SCAN+rVV10 relaxation (12 atoms, 120 k-points, 5 steps): 17 s on 16 vCPUs (AMD EPYC).", "Our DFT code, r²SCAN+rVV10 single point with band energies (12 atoms, 144 k-points, bands at 204 k-points): 24 s on 16 vCPUs (AMD EPYC).", "Our DFT code, r²SCAN+rVV10 single point with density of states (12 atoms, 64 k-points, 512-point k-mesh for the density of states): 14 s on 16 vCPUs (AMD EPYC).", "Our DFT code, r²SCAN+rVV10+SOC single point with density of states (12 atoms, 64 k-points, 512-point k-mesh for the density of states): 72 s on 16 vCPUs (AMD EPYC).", "Together these used 49 vCPU-minutes."]}}